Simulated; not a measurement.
{"title": "HCl breaking the Si–Ge back bond of (*Ge)₂SiCl₂, on Si₀.₅Ge₀.₅(100)-(2×1), with one Cl on each dimer atom (after 1 HCl), at site 4", "sort": "cleavage of a back bond", "process": "chemical etching, by neutral molecules or atoms in a vacuum, with no ions, light or solvent", "equation": "(*Ge)₂SiCl₂ + HCl(g) → (*Ge)SiCl₃ + *GeH", "notation": "A star marks an atom that is bound to the rest of the solid, a dot a dangling bond, and (g) one molecule or atom in the gas.", "surface": "Si₀.₅Ge₀.₅(100)-(2×1), with one Cl on each dimer atom. The surface had already been through (*Ge)₂(*GeCl)SiCl + HCl(g) → (*Ge)₂SiCl₂ + *GeHCl. Each earlier step gave the lowest such product that a search found, whatever its barrier.", "molecules": ["HCl, hydrogen chloride"], "series": [{"series": "A molecule breaks one of a surface atom's bonds (the etchant: HCl; the proton's relay: none; the atom's end groups: Cl₂; the atom's bonds to the solid: 2; the earlier steps: 1 × HCl; the kind of bond: one to the solid)", "what_changes": "the surface and its site, and where an atom has unlike bonds the one that breaks", "here": "Si₀.₅Ge₀.₅(100)-(2×1), with one Cl on each dimer atom; site 4; (*Ge)₂SiCl₂; bond to *Ge (a back bond)"}, {"series": "A molecule breaks one of a surface atom's bonds (the etchant: HCl; the proton's relay: none; the surface: Si₀.₅Ge₀.₅(100)-(2×1), with one Cl on each dimer atom; the site: 4; the atom's end groups at first: Cl; the kind of bond: one to the solid; the earlier steps' gas: HCl)", "what_changes": "the number of earlier steps on that atom, and where an atom has unlike bonds the one that breaks", "here": "1, (*Ge)₂SiCl₂, bond to *Ge (a back bond)"}], "method": {"slab": "The slab was cut from the bulk crystal, with 7 atomic layers and an H-capped back. The lowest 2 layers and their H are held. For this record DFT relaxed all but the 32 held atoms of the slab's 82 (Ge₂₈Si₂₈H₁₇Cl₉), in a periodic cell of 11.07 by 11.07 Å at 90° (1.22 nm²) that is 27.5 Å high. The cell's sides and the held atoms' places were set beforehand, with our DFT code, another plane-wave PAW code.", "dft": "Plane-wave PAW DFT in VASP 6.6.1, with a cutoff of 500 eV, a 2×2 mesh of k-points shifted from Γ by 0.5 and 0.5 of a step, Gaussian smearing of 0.01 eV and a dipole correction. Each gas is one molecule in a box, at the same cutoff. The PAW datasets are VASP's Cl_h, Ge_GW, Ge_d, H_GW and Si, whose projectors are applied in real space on slabs. Of an element's two, the one with the d shell as valence is for its atoms in the bonds that the search named, those that leave, those bound to N, O or F before the step, and a gas's. Structures were converged on r²SCAN+rVV10's own forces, to 0.03 eV/Å unless a doubt says otherwise, by our optimiser, in which a learned potential only chooses the next point. A few later relaxations took BFGS steps instead. Each energy is then a single point from a fresh start, with its total moment held at a whole number. Where a closed shell on a slab had orbitals that polarise easily, or a narrow gap, a start with opposed moments was tried too, and a triplet if that won, if the gap was narrow or, in r²SCAN+rVV10, if one atom had filled and empty levels close together. A molecule with a small gap was tried at other total moments. Other methods began from r²SCAN+rVV10's moments, and on a slab kept an open shell's total. The lowest state is given, and that search can miss a lower one. The values in HSE06-D3(BJ), rev-vdW-DF2 and RPBE are such single points on r²SCAN+rVV10's structures, and not those methods' own minima or saddles. RPBE has no dispersion term, so can put a state that dispersion binds, as it does a large adsorbed molecule, far too high. Short launches in RPBE start each run, seed its spins, and print the charges of r²SCAN+rVV10's orbitals, which they then hold still. Their energies and forces, of which VASP can warn, aren't used. HSE06's exact exchange is on VASP's coarser grid (PRECFOCK = Fast), which by an estimate puts about 1% of such cases off by 0.02 to 0.05 eV, or over 10% of a small value.", "search": "Paths were searched with the potential PET-MAD (PET-MAD-S 1.6, learned from r²SCAN without spin), with D3(BJ) added. From 2 choices of reacting atoms it relaxed 97 poses with the bonds half made, tried to climb from 3 of them to saddles, and drove the bonds from 10 other starts, and found 12 paths, repeats included. 4 of the lowest paths were then tried in DFT. The record gives one that runs downhill from the gas if there is one, and otherwise the lowest, preferring those without side reactions. Each saddle has a negative curvature in DFT, and was followed down on both sides. A lower path, or another reaction altogether, may exist. Any barrier between the gas and the path's start wasn't searched for in DFT. Beside those counts, a second search from 22 new starts, with another learned potential, offered DFT two further paths. The lowest product was also sought by a second search, from new starts. DFT also relaxed another form of the surface before the step, which was built by exchanging the places of unlike groups on one or two atoms.", "clusters": "A value “on a cluster” is the slab's in HSE06-D3(BJ), plus the named method's less HSE06-D3(BJ)'s on H16Cl4Ge4Si5, which is cut from each structure around the reacting atoms, with H on its 15 cut bonds. A gas is its own cluster. Those runs are PySCF's, all-electron and scalar-relativistic (X2C), with density fitting and no counterpoise correction. The functionals are in x2c-TZVPPall with added diffuse functions, and the VV10 and rVV10 terms are evaluated on densities that were converged without them. Whatever the cluster leaves out, such as most of a molecule's binding by dispersion, stays the hybrid's. As a test of the cut, the change from r²SCAN+rVV10 to HSE06-D3(BJ) in the barrier differs by 0.03 eV between cluster and slab, or 2% of that value. In six steps of deposition, ωB97M-V's values on a cluster lay a mean 0.07 eV (6%) from its values on the whole slab in our DFT code, mostly binding more, and 0.19 eV (25%) for one adsorption.", "zero_point_terms": "They are harmonic, from the vibrations of 10 atoms at and around the reacting bonds, with all the others held. DFT's are from central differences of 0.03 Å, which soften the turning of an X–H, so that a free H₂'s or HF's reads up to about 200i cm⁻¹. "}, "known_errors": ["Where 17 saddles from the same search were set against experiments, mostly for small molecules on silicon and metals, r²SCAN+rVV10's energy from the gas was off by 0.38 eV on average (70% of their mean size), and too low in 16. Against seven measured activation energies of eliminations from silanes, halodisilanes and germanes in the gas, r²SCAN+rVV10 with zero-point terms was off by 0.18 eV on average (8%), and missed our mark on the changes between like reactions (0.28 eV off, or about 100% of their mean size). On those molecules ωB97M-V (7%) and CCSD(T) (5%) met our marks. The highest step of one atom's removal didn't predict the measured activation energies of eight whole etches of Si and SiO₂, and missed our mark. Three of those, all by halogens or their atoms, had a stage for which no path to a stable product was found, and the other five were off by 0.8 eV on average (about 80%). These checks, and any counts of repeated searches, are from calculations in our DFT code, another code. The quickest 26 of 28 steps that were searched afresh in both codes had the same sort of outcome, though in one a search found only a part of the path. Their r²SCAN+rVV10 barriers and other energies differed by a mean 0.018 eV (under 2%), and by at most 0.05 eV but for two reaction energies (0.13 and 0.28 eV), whose searches probably found different products. The other 2 weren't compared.", "In a random 44 steps with a whole barrier, a harder search from another seed moved that by a mean 0.04 eV (3%), and lowered no highest saddle by over 0.05 eV, but in two it found only a barrier 0.3 or 0.5 eV (5 or 48%) higher. Of eight with a partial or stray path, it lowered one by 1.05 eV (75% of those barriers' mean). Of 11 with no barrier, it gave a saddle in one. ", "Energies are electronic ones, extrapolated to no smearing, with no zero-point, thermal or entropy terms and no spin–orbit coupling. They hold for this slab and coverage, and the slab's size wasn't varied for this case.", "A surface that earlier steps prepared may not be in its lowest form. "], "doubts": ["The alloy is one random arrangement, with each layer half Ge and every dimer Si–Ge, whereas Ge gathers at a real face.", "Some of these results are doubtful; see the notes after them."], "reacting_bonds": {"mechanism_searched": "The reacting Si atom gains Cl, and the Ge atom from which it parts gains H.", "site_and_mechanism": "directly", "bonds_to_form": ["Si53–Cl83", "Ge45–H84"], "bonds_to_break": ["Cl83–H84", "Si53–Ge45"]}, "outcome": "One saddle was found on the path.", "values": [{"quantity": "barrier, with further reactions"}, {"quantity": "saddle's energy from the gas, with further reactions"}, {"quantity": "reverse barrier, with further reactions"}, {"quantity": "largest rise, with further reactions"}, {"quantity": "adsorption energy", "definition": "The energy of the path's start less that of the reactants apart. It's negative where the gas binds, before it reacts. Only places near the reacting sites were searched.", "eV": {"r²SCAN+rVV10": -0.18, "HSE06-D3(BJ)": -0.18, "rev-vdW-DF2": -0.16, "RPBE": 0.08, "ωB97M-V on a cluster": -0.17}, "agreement": "The slab's 3 methods with dispersion agree on the sign, and span 0.02 eV, or 11% of r²SCAN+rVV10's value. RPBE, without dispersion, has the opposite sign to r²SCAN+rVV10.", "zero_point_term_to_add_eV": {"r²SCAN+rVV10": 0.02}}, {"quantity": "reaction energy, with further reactions"}, {"quantity": "reaction energy to the lowest product found"}, {"quantity": "reaction energy, from a lower form of the surface"}], "notes": ["No rate is given, since the barrier or the vibrations that were calculated don't support one."], "states": {"about": "All of these are r²SCAN+rVV10's, unless a key names another method. An atom's number is its place in the cell, and a bonded neighbour is any atom within about 1.3 times the sum of the covalent radii, which at a saddle can be a mere contact. Energies count from the surface before the step, with any arriving gas far away. An imaginary wavenumber is from DFT's curvature along a direction that the optimiser's model gave, so its size is roughly a lower limit. Stiff vibrations are the harmonic ones above 1300 cm⁻¹, of the atoms around the reacting bonds alone. A slab's gap and edges are those of the whole thin slab at its k-points, surface states and underside included, so they aren't the material's own. Those points omit Γ, so they can overstate even the slab's gap, and serve only to compare states. Where a molecule has no bound empty level, its LUMO is a state of its box. The dipole is the whole cell's, and is positive where its positive end is on top. Bader's charges are left out where their basins were doubtful, and on a slab with covalent bonds between like atoms, where their signs can mislead. Hirshfeld's are on another scale, and are usually several times smaller. ", "in_order": [{"state": "the surface before the step", "is": "a minimum", "lengths_Å": {"Si53–Ge45": 2.41}, "bonded_neighbours_Å": {"Ge45": "Si53 2.41, Si37 2.42, Si40 2.45, Ge52 2.45", "Si53": "Cl81 2.05, Cl77 2.07, Ge46 2.40, Ge45 2.41"}, "hirshfeld_charges_e": {"Ge45": -0.01, "Si53": 0.18}, "gap_eV": {"r²SCAN+rVV10": 1.48, "HSE06-D3(BJ)": 1.89}, "band_edges_from_the_vacuum_eV": {"r²SCAN+rVV10": {"highest_filled": -6.29, "lowest_empty": -4.81}, "HSE06-D3(BJ)": {"highest_filled": -6.59, "lowest_empty": -4.7}}, "dipole_e_Å": -0.9}, {"state": "the arriving gas", "is": "a molecule of HCl", "lengths_Å": {"Cl83–H84": 1.28}, "stiff_vibrations_per_cm": [2979], "bonded_neighbours_Å": {"Cl83": "H84 1.28", "H84": "Cl83 1.28"}, "hirshfeld_charges_e": {"Cl83": -0.11, "H84": 0.11}, "homo_lumo_gap_eV": {"r²SCAN+rVV10": 7.79, "HSE06-D3(BJ)": 8.3}}, {"state": "the path's start", "is": "a minimum", "energy_eV": -0.18, "lengths_Å": {"Si53–Cl83": 4.86, "Ge45–H84": 4.72, "Cl83–H84": 1.28, "Si53–Ge45": 2.4}, "stiff_vibrations_per_cm": [2911], "bonded_neighbours_Å": {"Ge45": "Si53 2.40, Si37 2.42, Si40 2.45, Ge52 2.44", "Si53": "Cl81 2.05, Cl77 2.07, Ge46 2.40, Ge45 2.40", "Cl83": "H84 1.28", "H84": "Cl83 1.28"}, "hirshfeld_charges_e": {"Ge45": -0.01, "Si53": 0.18, "Cl83": -0.12, "H84": 0.06}, "gap_eV": {"r²SCAN+rVV10": 1.48, "HSE06-D3(BJ)": 1.89}, "dipole_e_Å": -1.08}, {"state": "the saddle", "is": "a saddle", "energy_eV": 1.39, "lengths_Å": {"Si53–Cl83": 2.36, "Ge45–H84": 1.88, "Cl83–H84": 1.73, "Si53–Ge45": 2.53}, "angles_deg": {"H84–Cl83–Si53": 82, "Ge45–Si53–Cl83": 77, "Cl83–H84–Ge45": 114, "Si53–Ge45–H84": 75}, "imaginary_wavenumber_per_cm": 836, "bonded_neighbours_Å": {"Ge45": "H84 1.88, Si37 2.45, Si40 2.46, Si53 2.53, Ge52 2.75", "Si53": "Cl81 2.05, Cl77 2.10, Cl83 2.36, Ge46 2.47, Ge45 2.53", "Cl83": "Si53 2.36", "H84": "Ge45 1.88, Ge52 1.94"}, "hirshfeld_charges_e": {"Ge45": 0.04, "Si53": 0.21, "Cl83": -0.04, "H84": -0.01}, "gap_eV": {"r²SCAN+rVV10": 1.36, "HSE06-D3(BJ)": 1.74}, "dipole_e_Å": -0.91, "other_bonds_since_the_reactants": "Ge52–H84 formed"}, {"state": "the path's end", "is": "a minimum", "energy_eV": 0.48, "lengths_Å": {"Si53–Cl83": 2.04, "Ge45–H84": 1.74, "Cl83–H84": 2.74, "Si53–Ge45": 3.59}, "stiff_vibrations_per_cm": [1608], "bonded_neighbours_Å": {"Ge45": "H84 1.74, Si37 2.42, Si40 2.43", "Si53": "Cl77 2.03, Cl81 2.04, Cl83 2.04, Ge46 2.43", "Cl83": "Si53 2.04", "H84": "Ge52 1.66, Ge45 1.74"}, "hirshfeld_charges_e": {"Ge45": 0.04, "Si53": 0.26, "Cl83": -0.05, "H84": -0.08}, "gap_eV": {"r²SCAN+rVV10": 1.11, "HSE06-D3(BJ)": 1.48}, "dipole_e_Å": -0.8, "other_bonds_since_the_reactants": "Ge52–H84 formed, and Ge45–Ge52 parted"}]}, "structures": {"about": "Positions in Å of the reacting groups and the atoms that hold them, with the vacuum along +z. The minima and saddles are r²SCAN+rVV10's. The slab is periodic in its plane, so two bonded atoms may be printed a cell apart.", "the path's start": "Si37 8.29 5.56 12.42; Si40 11.12 2.76 12.60; Ge45 9.65 4.23 13.90; Ge46 12.35 6.96 14.00; Ge52 7.75 3.31 15.14; Si53 11.01 5.54 15.39; Cl77 12.40 4.14 16.00; Cl81 10.33 6.06 17.26; Cl83 11.20 2.99 19.52; H84 10.56 3.20 18.43", "the saddle": "Si37 8.27 5.56 12.44; Si40 11.12 2.77 12.57; Ge45 9.84 4.39 13.91; Ge46 12.31 6.93 14.05; Ge52 7.66 3.31 15.22; Si53 11.40 5.30 15.68; Cl77 13.36 5.16 16.41; Cl81 10.42 6.12 17.27; Cl83 11.01 3.08 16.39; H84 9.59 3.28 15.42", "the path's end": "Si37 8.29 5.51 12.39; Si40 11.08 2.77 12.48; Ge45 10.13 4.64 13.70; Ge46 12.36 6.92 14.18; Ge52 7.64 3.29 15.20; Si53 11.97 6.10 16.42; Cl77 13.89 5.75 17.00; Cl81 11.16 7.54 17.61; Cl83 10.96 4.38 16.85; H84 9.19 3.75 14.86"}, "notes_on_the_results": {"doubts": ["The layer is crowded, with a Cl of the reacting atom 3.03 Å from another atom's, and the energies include that strain or its relief.", "By the path's end, Ge52–H84 formed, and Ge45–Ge52 parted too. The equation doesn't show that, and the energies include it."]}, "run_times": ["search for the lowest product with the learned potential PET-MAD and D3(BJ), 2 runs (82 to 84 atoms): 134 to 197 s each on 16 vCPUs (AMD EPYC, Intel Xeon).", "relaxations with the learned potential PET-MAD and D3(BJ) (82 atoms): 114 s on 8 vCPUs (AMD EPYC).", "search for the step's paths with the learned potential PET-MAD and D3(BJ) (84 atoms): 799 s on 16 vCPUs (AMD EPYC).", "starts for a second search with the learned potential PET-MAD and D3(BJ) (84 atoms): 200 s on 8 vCPUs (AMD EPYC).", "searches for saddles and their ends with a learned potential, and not DFT (84 atoms): 23 s on one shared H100.", "single points on a second search's paths with the learned potential PET-MAD and D3(BJ) (84 atoms): 40 s on 4 vCPUs (AMD EPYC).", "first guesses at the step's saddles with the learned potential PET-MAD and D3(BJ) (84 atoms): 186 s on 16 vCPUs (AMD EPYC).", "relaxations with a learned potential, and not DFT (84 atoms): 32 s on one shared H100.", "checks of the proposed structures with the learned potential PET-MAD and D3(BJ) (84 atoms): 21 s on 8 vCPUs (AMD EPYC).", "single points of a molecule or a capped cluster in HSE06-D3(BJ), ωB97M-V, r²SCAN+rVV10, in a triple-zeta basis, in PySCF, 4 runs (27 to 29 atoms): 450 to 702 s each on 16 vCPUs (AMD EPYC, Intel Xeon).", "single points of a molecule or a capped cluster in HSE06-D3(BJ), ωB97M-V, r²SCAN+rVV10, in a triple-zeta basis, in PySCF (2 atoms): 6 s on 8 vCPUs (AMD EPYC)."]}